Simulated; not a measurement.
{"formula": "Cs2MnBr4", "space_group": "Pnma", "property": "refractive index and optical absorption", "method": {"name": "r²SCAN+U+rVV10 by independent particles, moved to HSE06's gap, without excitons, local fields, phonons or spin–orbit coupling", "program": "dft", "known_error": "We have no test on magnets, and in our tests on 54 other crystals with direct gaps over 1.2 eV, it missed the refractive index measured below the gap by 3% on average."}, "notes": ["In a magnet one shift for all transitions is crude, and those within an ion's own shell, which colour many such crystals, are missing.", "The onsets share the error of HSE06's gap. We have no test on such salts of divalent manganese, and in our tests on ten ionic halides without moments, to which it gave 4 to 6 eV, HSE06 was 1.1 to 2.6 eV narrower than the measured band gap.", "The remaining notes are on the crystal's structure and ground state.", "A real form can lie above another if it is made at high pressure or temperature. DFT can also misrank two forms, as r²SCAN puts rutile above anatase, and hcp Co above bcc.", "In our tests on five chlorides and bromides, the gap in r²SCAN with a U was up to 1.5 eV too narrow.", "r²SCAN+U+rVV10 can choose the wrong magnetic order, or give one to a crystal that really has none."], "caution": "The crystal's structure or ground state is in some doubt; see the notes after the results.", "structure": {"cell": {"a": 10.223, "b": 7.71, "c": 13.523}, "sites": [["Cs", "4c", 0.0232, 0.25, 0.1684], ["Cs", "4c", 0.3709, 0.25, 0.9056], ["Mn", "4c", 0.2704, 0.25, 0.5775], ["Br", "4c", 0.0129, 0.25, 0.8984], ["Br", "4c", 0.1838, 0.25, 0.4045], ["Br", "8d", 0.1706, 0.5101, 0.6556]], "relaxed_in": "r²SCAN+U+rVV10 (U = 1.7 eV on Mn)", "starting_structure": "a measured one from the Crystallography Open Database"}, "values": {"refractive_index_at_long_wavelengths": 1.72, "electronic_permittivity": 2.97, "refractive_index_at_589_nm": 1.75, "refractive_index_at_589_nm_by_polarisation": {"along a": 1.77, "along b": 1.75, "along c": 1.75}, "birefringence_at_long_wavelengths": 0.019, "birefringence_at_589_nm": 0.021, "abbe_number": 34, "onset_of_direct_absorption_at_1_per_μm_eV": 5.07, "onset_above_band_gap_eV": 0.29, "onset_of_direct_absorption_at_10_per_μm_eV": 5.8, "direct_absorption_at_589_nm_per_μm": 0, "efficiency_of_an_ideal_solar_cell_0.5_μm_thick_by_direct_absorption_percent": 0.0}, "ground_state": {"method": "r²SCAN+U+rVV10", "program": "dft", "energy_above_hull_meV_per_atom": 23, "magnetic_order": "antiferromagnetic"}, "notes_on_the_results": {"notes": ["Every transition is moved up by 0.63 eV, which makes the least direct gap 4.77 eV, as in HSE06. That is also its band gap.", "The transition across r²SCAN+U+rVV10's least direct gap, at Γ, is weak: its Kane energy 2|p|²/m is 0.85 eV, as a mean over polarisations (0.00 along a, 2.6 along b and 0.00 along c). The first transition at that point whose mean Kane energy is 1 eV or more lies 0.37 eV higher.", "Some polarisation reaches 1 per μm at 4.82 eV, and at 5.16 eV all of them do, a spread of 0.35 eV. By axis, it is first reached at 5.16 eV along a, 4.82 eV along b and 5.09 eV along c.", "Up to 12 eV, the mean ε₂, smoothed, has peaks of 2.3 at 6.2 eV, 4.3 at 8.2 eV and 3.7 at 9.6 eV.", "The remaining notes are on the crystal's structure and ground state.", "Another structure of this formula, one built by analogy in space group I4/mmm, lies 12 meV per atom below the crystal."]}, "run_times": {"this_property": ["HSE06 single point with band energies (28 atoms, 4 k-points, bands at 6 k-points, spin-polarised): 82 s on 32 vCPUs (AMD EPYC).", "r²SCAN+U+rVV10 single point with independent-particle optics, 2 runs (28 atoms, 54 k-points, spin-polarised): 3.3 min (1 k-point for the optics, 102 empty bands) and 52 min (198 empty bands) on 16 vCPUs (AMD EPYC).", "Together these used 15 vCPU-hours."]}}